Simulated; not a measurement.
{"formula": "Tl2CeGeSe4", "space_group": "P2/m", "property": "spin–orbit splittings at the band edges", "method": {"name": "r²SCAN with spin–orbit coupling", "program": "dft", "known_error": "In our tests on 11 semiconductors with no atom heavier than tellurium, r²SCAN's split-off energies were typically 5% under the measured ones (in Carrier and Wei, arXiv:cond-mat/0403409), while its gaps are usually too narrow, and its spin splittings have had only one test against measurement (Sakano et al., arXiv:1205.3005)."}, "notes": ["The bands, and so the gap, were made self-consistent with spin–orbit coupling, with no atom moved.", "The crystal has an inversion, which with time reversal keeps every level twofold, so no band's spins are split.", "Coordinates of k are in the reciprocal axes of the conventional cell.", "The remaining notes are on the crystal's structure and ground state.", "r²SCAN leaves the 4f electron of trivalent Ce at the Fermi level, which can make an insulator a metal. A partly filled 4f shell has several states in r²SCAN, and a calculation can end in one that is up to 0.1 eV per atom above the lowest.", "The ground state's two gaps alone don't show whether spin–orbit coupling has inverted the bands.", "With spin–orbit coupling a gap in r²SCAN+rVV10 is usually too narrow, unless the bands are inverted, so it needn't be nearer the real one than the gap without."], "caution": "Some of these results are doubtful; see the notes after them.", "structure": {"cell": {"a": 7.188, "b": 4.175, "c": 7.854, "beta": 107.42}, "sites": [["Tl", "1a", 0, 0, 0], ["Tl", "1e", 0.5, 0.5, 0], ["Ce", "1f", 0, 0.5, 0.5], ["Ge", "1g", 0.5, 0, 0.5], ["Se", "2m", 0.2386, 0, 0.7054], ["Se", "2n", 0.2648, 0.5, 0.2986]], "relaxed_in": "r²SCAN+rVV10", "starting_structure": "a calculated one from the Alexandria database"}, "values": {"r²SCAN_gap_without_the_coupling_eV": 0.33, "r²SCAN_gap_with_the_coupling_eV": 0.21, "valence_top_at": "Γ", "conduction_bottom_at": "zone-boundary point k = (0.5, 0.5, −0.5)", "valence_spin_splitting_meV": 0, "valence_spin_splitting_coefficient_α_eV_Å": 0, "conduction_spin_splitting_meV": 0, "conduction_spin_splitting_coefficient_α_eV_Å": 0}, "ground_state": {"method": "r²SCAN+rVV10", "program": "dft", "energy_above_hull_meV_per_atom": 74, "magnetic_order": "none"}, "notes_on_the_results": {"notes": ["In so narrow a gap the coupling may have inverted the bands, which this calculation doesn't check.", "Without the coupling, neither edge is a threefold level that lies clear of the other bands, so no split-off energy is given.", "The remaining notes are on the crystal's structure and ground state.", "In r²SCAN+rVV10, a gap as narrow as this crystal's is often half the real one, or less.", "Its Ce comes out tetravalent, with no moment, which is doubtful in a compound without N, O, F or Cl: in our tests Ce was trivalent in all 30 such compounds that had a gap and a measured structure, though most of their formulas ask for that. So the real crystal, if it exists, may have moments on Ce, and then a narrower gap or none, whatever the method's usual error."]}, "run_times": {"this_property": ["r²SCAN single point, 2 runs (8 atoms): 12 s (48 k-points) and 19 s (168 k-points) on 4 vCPUs (Intel Xeon).", "r²SCAN single point with band energies (8 atoms, 100 k-points, bands at 181 k-points): 15 s on 16 vCPUs (Intel Xeon).", "r²SCAN single point with band energies (8 atoms, 100 k-points, bands at 54 k-points): 23 s on 4 vCPUs (Intel Xeon).", "r²SCAN+SOC single point with band energies (8 atoms, 72 k-points, with a search for the band edges over many further k-points): 20 s on 16 vCPUs (Intel Xeon).", "Together these used 13 vCPU-minutes."]}}